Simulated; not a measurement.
{"stack_from_the_bottom_up": "RhAl(110) | about 7.5 O atoms per nm² | RhAl(110)", "subject": "The electrical resistance and the adhesion of a join that holds foreign atoms, such as an etch, a precursor or the air leaves, as at the floor of a via in a chip's wiring.", "series": ["Conductors on both sides of about 7.5 O atoms per nm² (what changes is the conductor)", "O between two crystals of RhAl(110) (what changes is its amount)", "About 7.5 foreign atoms per nm² between two crystals of RhAl(110) (what changes is their element)"], "method": {"structure": "Plane-wave PAW r²SCAN in our DFT code, at 0 K, with a smooth cutoff centred on 540 eV and no spin–orbit coupling. The slab has 111 atoms and 63 Å², with vacuum beyond it and a dipole correction. Its crystals share one plane lattice, at which each bulk was relaxed along the normal. Each lead's outer planes keep that bulk's spacing, and the upper ones move as one block. The rest was relaxed with 12 k-points in the plane and 0.2 eV of Gaussian smearing, without spin.", "search": "The learned potentials PET-MAD-XS and PET-MAD proposed forms, in 2,340 relaxations and short anneals. Those varied each crystal's translation and twin, the foreign atoms' places, those of a compound's unlike atoms, and the number of each lead's atoms at its face (by whole formula units), which come from or go to its bulk. The first, independent searches ended 0.01, 0.05, 0.09 and 0.23 J/m² over PET-MAD's lowest, and others went on from their forms, so a lower one may well exist. r²SCAN relaxed 13 forms, and the lowest that kept both leads' crystals whole is given. The faces, their orientation and the repeat were chosen, and the foreign atoms were kept at the join and from forming a gas's molecules, so their loss wasn't tried.", "resistance": "Landauer transmission at zero bias between two semi-infinite perfect crystals, from plane-wave PAW DFT in our DFT code, in r²SCAN, PBEsol and LAK (the meta-GGA of Lebeda, Aschebrock and Kümmel), all on one structure. The junction's potential comes from a slab of 211 atoms, with about 15 Å or more of each crystal, k-points that span 38 Å or more, a Gaussian smearing of 0.1 eV and no search for lower electronic states. Each crystal's potential comes from a bulk run of its own. The plane waves fade out smoothly around 540 eV in r²SCAN, 510 eV in PBEsol and 570 eV in LAK. The conductance per area, G, is averaged over the electrons' energies at 300 K, with the atoms at rest, and is summed over 86 inequivalent k-points in r²SCAN, on a fixed mesh of 14×12. With G₁ and G₂ the perfect crystals' ballistic conductances, the specific resistance is 1/G − (1/G₁ + 1/G₂)/2, a formula that takes the arriving electrons' directions to be randomised. 1 fΩ m² is 10⁻¹⁵ Ω m².", "adhesion": "The work of separation is the least that was found for a cut at the join, with the foreign atoms free to take any place on either face, so a fast crack may need more. The leads' atoms only relax after each such move, though that can rebuild a face. None comes from or goes to the bulk on parting, so the faces keep any vacancies of the join. The potentials relaxed 746 partings, and r²SCAN their best 6. Those came from two independent searches, whose works agreed within 0.01 J/m². They tried other places for the foreign atoms only in cuts that ran among them or within about a plane of the nearest, though then from any depth, and only relaxed the other cuts. Each half keeps the stack's plane lattice, and was shaken and relaxed by r²SCAN, with no other search for reconstructions. The energies are single points with 26 k-points and 0.15 eV of smearing, extrapolated to none, each with a search for lower electronic states, which tries other magnetic orders in r²SCAN only. PBEsol and RPBE use r²SCAN's structures, scaled evenly to their own mean volume of the two leads."}, "checks_and_errors": {"resistance": "This method missed its lab check. On sharp joins of 27 pairs of elemental metals, the main method differed from the resistances measured in cold, mostly sputtered multilayers by a factor of 1.8 on average, with 16 too high, and several off by over threefold. A magnet counted by a quarter of the sum of its two spins' resistances. Without the 4 pairs that mix most in those samples the mean factor was 1.6. Where two pairs' measurements differ by over 75%, it ordered them rightly 83% of the time. Through a layer of h-BN it was many orders of magnitude under the one measurement, whose transferred sheet may not have been in clean contact. We found no usable measurement for a conducting liner, a residue or a compound's join. As a second code, SIESTA with TBtrans repeated 88 of our smaller junctions in PBEsol, on the same structures and by the same formula. Of those, 53 had a liner or residue, and 81 were drawn at random. It gave no result on 2 more. It hadn't finished 2 more. Our DFT code's whole resistance differed from SIESTA's by a median 1.9%, and by at most 17%.", "adhesion": "Works of adhesion missed our lab check, on 12 similar pairs, nearly all with Cu. Clean cells at 0 K differed from the measurements, most of which were made hot, by 99% of their size on average (10 too high).", "our_tests_of_these_stacks": "In 12 stacks, longer leads with refined k-points moved the resistance by under 4%, but by 9% through graphene. In eight, denser k-points moved the work by under 1%. The structure is far less sure. Nearly tied forms have differed twofold in resistance. In ten such joins a repeat of 1.6 to 2 times the area, with nearly the same amount, changed the resistance by a median 11% and by up to 33%. It changed the work by a median 11% and by up to 43%, except that the weakest join's doubled. Those changes include any misses of the searches. In 12 drawn at random, a search of twice the effort from another seed ended over 0.01 J/m² lower twice and higher twice, by up to 0.09 J/m² (about 4% of a typical work). ", "limits": "A join with foreign atoms is in the lowest form that was found with the conductors' faces free to rearrange, and not as a process would leave it. Leads of one conductor are aligned or twinned, so their clean join has no ordinary grain boundary and little or no resistance, whereas two conductors' has its own. The repeat is too small for wide islands. Semilocal functionals can make an oxide or a halide conduct too well."}, "layers_in_r²SCAN": {"lower RhAl": {"crystal": "CsCl type", "surface_cells": 5, "principal_strains_in_the_plane_percent": [0.0, 0.0], "strain_along_the_normal_percent": 0.0}, "O": {"atoms": {"O": 5}, "atoms_per_nm2": 8.0, "range_of_their_heights_A": 1.93}, "upper RhAl": {"crystal": "CsCl type", "surface_cells": 5, "principal_strains_in_the_plane_percent": [0.0, 0.0], "strain_along_the_normal_percent": 0.0, "least_angle_between_its_closest_rows_and_those_of_the_crystal_below_deg": 0}, "the_conductor's_atoms_at_the_join_beyond_two_perfect_faces": 6}, "resistance": {"by_method": {"r²SCAN": {"specific_resistance_fOhm_m2": 4.56, "conductance_per_fOhm_m2": 0.1433, "perfect_crystal's_ballistic_conductance_per_fOhm_m2": 0.414, "percent_of_channels_reflected": 65.4, "change_in_the_resistance_on_every_other_k_point_percent": 1.1}, "PBEsol": {"specific_resistance_fOhm_m2": 4.34, "conductance_per_fOhm_m2": 0.1488, "perfect_crystal's_ballistic_conductance_per_fOhm_m2": 0.421, "percent_of_channels_reflected": 64.6, "change_in_the_resistance_on_every_other_k_point_percent": 2.7}, "LAK": {"specific_resistance_fOhm_m2": 4.83, "conductance_per_fOhm_m2": 0.1367, "perfect_crystal's_ballistic_conductance_per_fOhm_m2": 0.403, "percent_of_channels_reflected": 66.1, "change_in_the_resistance_on_every_other_k_point_percent": -1.6}}, "range_across_methods_as_percent_of_their_mean": 10.7, "what_it_adds_to_a_via_of_10_by_10_nm_in_r²SCAN_ohm": 45.6}, "adhesion": {"the weakest cut": {"work_of_separation_J_m2": {"r²SCAN": 2.38, "PBEsol": 2.58, "RPBE": 1.61}, "O_atoms_on_each_half": {"lower": 0, "upper": 5}, "outer_layers_of_each_relaxed_half_ending_at_its_face": {"lower": "5 Al + 5 Rh / 5 Al + 5 Rh / 5 Rh + 4 Al", "upper": "5 Rh + 4 Al / 5 Al + 5 O + 3 Rh (over 1.3 Å)"}, "work_functions_of_the_parted_faces_in_r²SCAN_eV": {"lower half": 4.66, "upper half": 5.49}}}, "other_low_forms": [{"r²SCAN_energy_over_the_given_form_J_m2": 0.014, "r²SCAN_specific_resistance_fOhm_m2": 4.3}, {"r²SCAN_energy_over_the_given_form_J_m2": 0.082, "r²SCAN_specific_resistance_fOhm_m2": 4.81}], "with_copper_for_comparison": {"Cu(111) | about 7.5 O atoms per nm² | Cu(111)": {"specific_resistance_fOhm_m2": {"r²SCAN": 1.27, "PBEsol": 1.19, "LAK": 1.32}, "work_of_separation_J_m2": {"r²SCAN": 1.55, "PBEsol": 1.49, "RPBE": 0.67}}}, "bonds_and_charges_in_r²SCAN": {"O": {"its_atoms": {"O": {"atoms": 5, "mean_bader_charge_e": -1.57}}, "their_neighbours": {"O-O": {"shortest_A": 2.56}, "O-Al": {"shortest_A": 1.8, "within_2.24_A": {"for_each_atom": 2.6, "mean_A": 1.83}}, "O-Rh": {"shortest_A": 2.1, "within_2.5_A": {"for_each_atom": 1.4, "mean_A": 2.16}}}, "the_leads'_atoms_within_its_range_of_heights": {"Al": {"atoms": 5, "mean_bader_charge_e": 2.25}, "Rh": {"atoms": 3, "mean_bader_charge_e": -1.79}}, "the_leads'_atoms_that_it_touches_beyond_that_range": {"Al": {"atoms": 3, "mean_bader_charge_e": 2.17}, "Rh": {"atoms": 7, "mean_bader_charge_e": -1.54}}}, "the leads' deeper relaxed planes": {"lower RhAl": {"Al": {"atoms": 10, "mean_bader_charge_e": 2.14}, "Rh": {"atoms": 10, "mean_bader_charge_e": -2.03}}, "upper RhAl": {"Rh": {"atoms": 10, "mean_bader_charge_e": -2.03}, "Al": {"atoms": 10, "mean_bader_charge_e": 2.15}}}, "net_bader_charge_e_per_nm2": {"O": -12.5}}, "notes": ["From the bottom up, the repeat's layers of atoms around the O are 5 Al + 5 Rh / 5 Rh + 4 Al / 2 O + 1 Al / 3 Al + 3 Rh / 3 O + 1 Al / 5 Rh + 4 Al / 5 Al + 5 Rh, with 2.1, 1.2, 0.9, 0.9, 1.3 and 2.1 Å between their mean heights. The plane there that the fewest bonds between the leads' atoms cross has 67% as many as in the lower crystal, counting a bond as fading from 2.66 to 2.97 Å.", "On parting, 1 Al of the leads moved by over 1 Å (up to 1.6), and the work includes whatever that rebuilding gains."], "structure": {"about": "The relaxed slab. Its first 20 atoms and its next 20 are perfect crystal, which the lower and the upper lead continue.", "cell_A": [[7.296, 0.0, 0.0], [2.432, 8.5984, 0.0], [0.0, 0.0, 35.0]], "atoms_A": [["Al", 7.296, 2.58, 8.606], ["Al", 2.432, 6.019, 8.606], ["Al", 2.432, 0.86, 8.606], ["Al", 4.864, 4.299, 8.606], ["Al", 7.296, 7.739, 8.606], ["Rh", 4.864, 1.72, 8.606], ["Rh", 7.296, 5.159, 8.606], ["Rh", 0.0, 0.0, 8.606], ["Rh", 2.432, 3.439, 8.606], ["Rh", 4.864, 6.879, 8.606], ["Al", 6.08, 0.86, 6.5], ["Al", 1.216, 4.299, 6.5], ["Al", 3.648, 7.739, 6.5], ["Al", 3.648, 2.58, 6.5], ["Al", 6.08, 6.019, 6.5], ["Rh", 3.648, 0.0, 6.5], ["Rh", 6.08, 3.439, 6.5], ["Rh", 8.512, 6.879, 6.5], ["Rh", 1.216, 1.72, 6.5], ["Rh", 3.648, 5.159, 6.5], ["Rh", 9.464, 8.268, 25.54], ["Rh", 2.168, 3.109, 25.54], ["Rh", 4.6, 6.549, 25.54], ["Rh", 4.6, 1.39, 25.54], ["Rh", 7.032, 4.829, 25.54], ["Al", 2.168, 0.53, 25.54], ["Al", 4.6, 3.969, 25.54], ["Al", 7.032, 7.408, 25.54], ["Al", 7.032, 2.249, 25.54], ["Al", 2.168, 5.689, 25.54], ["Rh", 0.952, 1.39, 27.646], ["Rh", 3.384, 4.829, 27.646], ["Rh", 5.816, 8.268, 27.646], ["Rh", 5.816, 3.109, 27.646], ["Rh", 8.248, 6.549, 27.646], ["Al", 3.384, 2.249, 27.646], ["Al", 5.816, 5.689, 27.646], ["Al", 5.816, 0.53, 27.646], ["Al", 8.248, 3.969, 27.646], ["Al", 3.384, 7.408, 27.646], ["Al", 2.965, 6.843, 17.868], ["Al", 3.616, 2.589, 14.941], ["Al", 6.057, 6.029, 14.963], ["Al", 6.07, 0.798, 14.951], ["Al", 8.472, 4.279, 15.001], ["Rh", 8.517, 6.76, 14.872], ["Rh", 1.27, 1.851, 14.715], ["Rh", 3.567, 5.137, 14.878], ["Rh", 6.132, 8.583, 14.899], ["Rh", 6.033, 3.422, 14.901], ["Al", 2.44, 6.035, 12.792], ["Al", 2.441, 0.814, 12.821], ["Al", 4.837, 4.312, 12.838], ["Al", 7.308, 7.711, 12.842], ["Al", 7.269, 2.584, 12.774], ["Rh", 7.276, 5.14, 12.807], ["Rh", 7.28, 0.002, 12.784], ["Rh", 2.446, 3.448, 12.762], ["Rh", 4.864, 6.869, 12.808], ["Rh", 4.869, 1.723, 12.792], ["Al", 1.213, 4.3, 10.704], ["Al", 3.65, 7.736, 10.715], ["Al", 3.652, 2.579, 10.704], ["Al", 6.065, 6.026, 10.729], ["Al", 6.09, 0.851, 10.717], ["Rh", 6.078, 3.447, 10.696], ["Rh", 8.499, 6.867, 10.696], ["Rh", 1.223, 1.72, 10.694], ["Rh", 3.645, 5.161, 10.692], ["Rh", 3.657, 0.001, 10.706], ["Rh", 5.862, 3.144, 19.218], ["Rh", 8.144, 6.442, 19.385], ["Rh", 1.066, 1.43, 19.248], ["Rh", 3.309, 4.732, 19.421], ["Rh", 5.84, 8.392, 19.236], ["Al", 8.269, 3.95, 19.19], ["Al", 4.101, 8.39, 16.195], ["Al", 3.433, 2.299, 19.145], ["Al", 5.789, 5.772, 19.173], ["Al", 5.865, 0.57, 19.165], ["Rh", 7.02, 4.806, 21.361], ["Rh", 9.453, 8.272, 21.345], ["Rh", 2.164, 3.097, 21.384], ["Rh", 4.608, 6.55, 21.361], ["Rh", 4.623, 1.405, 21.323], ["Al", 2.17, 5.712, 21.363], ["Al", 2.154, 0.509, 21.339], ["Al", 4.623, 3.968, 21.357], ["Al", 7.0, 7.444, 21.324], ["Al", 7.065, 2.232, 21.292], ["Rh", 8.236, 6.549, 23.448], ["Rh", 0.959, 1.39, 23.453], ["Rh", 3.379, 4.826, 23.458], ["Rh", 5.826, 8.281, 23.449], ["Rh", 5.817, 3.099, 23.442], ["Al", 3.383, 7.412, 23.436], ["Al", 3.39, 2.246, 23.438], ["Al", 5.805, 5.694, 23.426], ["Al", 5.831, 0.526, 23.417], ["Al", 8.242, 3.966, 23.442], ["O", 8.75, 7.861, 17.935], ["Al", 7.133, 2.402, 17.101], ["Al", 4.768, 4.211, 17.008], ["Rh", 4.643, 1.656, 17.043], ["Rh", 7.212, 4.999, 17.067], ["O", 4.413, 5.742, 17.95], ["Al", 7.144, 7.607, 17.041], ["Rh", 2.278, 3.302, 17.073], ["O", 7.447, 0.846, 16.177], ["O", 3.079, 6.895, 16.069], ["O", 4.059, 8.281, 18.0]]}, "run_times": ["r²SCAN relaxation of a bulk crystal, in our DFT code (2 atoms): 10 s on 16 vCPUs (Intel Xeon).", "r²SCAN relaxation of the bulk crystals on their common plane lattice, in our DFT code (2 atoms): 16 s on 16 vCPUs (Intel Xeon).", "search for the stack's forms with the learned potentials PET-MAD-XS and PET-MAD, 7 runs (101 to 111 atoms): 1,462 to 3,341 s each on 16 vCPUs (AMD EPYC, Intel Xeon).", "r²SCAN relaxation of the stack, in our DFT code, 13 runs (101 to 113 atoms): 222 to 672 s each on 16 vCPUs (AMD EPYC, Intel Xeon).", "r²SCAN single point of a strained bulk crystal, in our DFT code (2 atoms): 52 s on 16 vCPUs (Intel Xeon).", "r²SCAN single point, in our DFT code, 3 runs (111 atoms): 45 to 56 s each on one H100.", "search for the weakest cut with the learned potentials PET-MAD-XS and PET-MAD, 2 runs (111 atoms): 261 to 300 s each on 16 vCPUs (AMD EPYC).", "r²SCAN relaxation of one of the parted halves, in our DFT code, 12 runs (48 to 63 atoms): 76 to 378 s each on 16 vCPUs (AMD EPYC, Intel Xeon).", "r²SCAN single point, in our DFT code, 2 runs (49 to 62 atoms): 543 to 2,021 s each on 16 vCPUs (AMD EPYC, Intel Xeon).", "PBEsol relaxation of a bulk crystal, in our DFT code (2 atoms): 23 s on 16 vCPUs (Intel Xeon).", "PBEsol single point, in our DFT code, 2 runs (49 to 62 atoms): 232 to 812 s each on 16 vCPUs (AMD EPYC, Intel Xeon).", "RPBE relaxation of a bulk crystal, in our DFT code (2 atoms): 13 s on 16 vCPUs (Intel Xeon).", "RPBE single point, in our DFT code, 2 runs (49 to 62 atoms): 237 to 844 s each on 16 vCPUs (AMD EPYC, Intel Xeon).", "PBEsol single point, in our DFT code (111 atoms): 23 s on one H100.", "RPBE single point, in our DFT code (111 atoms): 25 s on one H100.", "r²SCAN transmission in our DFT code, 3 runs (211 atoms): 82 to 87 s each on one H100.", "PBEsol transmission in our DFT code (211 atoms): 77 s on one H100.", "LAK transmission in our DFT code (211 atoms): 89 s on one H100."]}